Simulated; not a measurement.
{"formula": "InSe", "space_group": "R3m", "property": "relaxed structure and ground state", "method": {"name": "MS2", "program": "VASP 6.6.1", "in_general": "The crystal is relaxed with density functional theory in VASP, a plane-wave PAW code, using MS2, a meta-GGA functional, with spin. DFT starts from a learned potential's guess (PET-MAD or PET-OMat) where that lies near the starting structure, and from the starting structure too where the guess goes far. A few collinear magnetic orders are tried wherever a moment survives, and the relaxation keeps the starting symmetry unless such an order lowers it. All this is at 0 K, for perfectly ordered crystals, without zero-point energy, spin–orbit coupling, a Hubbard U or long-range dispersion forces. VASP gives the energies, forces and stresses, and our own optimiser moves the atoms and the cell, with the stress corrected for the finite cutoff. In our tests, runs on one structure settled in states up to 0.17 eV per atom apart, and volumes were up to 8% too small."}, "values": {"volume_Å3_per_atom": 30.82, "density_g_per_cm3": 5.22, "formation_energy_eV_per_atom": -0.522, "band_gap_eV": 1.07, "least_direct_gap_eV": 1.07, "magnetic_order": "none"}, "structure": {"cell": {"a": 4.016, "c": 26.48}, "sites": [["In", "3a", 0, 0, 0], ["In", "3a", 0, 0, 0.1049], ["Se", "3a", 0, 0, 0.2852], ["Se", "3a", 0, 0, 0.4864]], "relaxed_in": "MS2", "starting_structure": "a calculated one from the Materials Project", "before_relaxation": {"space_group": "R3m", "cell": {"a": 4.047, "c": 25.826}, "sites": [["In", "3a", 0, 0, 0], ["In", "3a", 0, 0, 0.1085], ["Se", "3a", 0, 0, 0.2845], ["Se", "3a", 0, 0, 0.4906]]}}, "notes_on_the_results": {"notes": ["Relaxed InSe: space group R3m, 4 atoms in the primitive cell, 30.82 Å³ per atom, 5.22 g/cm³", "Neighbours: In1 has 3 Se at 2.65 Å and 1 In at 2.78 Å [InSe₃, with angles of 99°]. In2 has 3 Se at 2.65 Å and 1 In at 2.78 Å [InSe₃, with angles of 99°]. Se1 has 3 In at 2.65 Å. Se2 has 3 In at 2.65 Å.", "The strongest bonds, judged by their lengths, form layers, and the shortest contact between those is Se–Se at 4.20 Å.", "Formation energy: −0.522 eV per atom, from tetragonal In (space group I4/mmm) and trigonal Se (space group P3_121).", "Magnetism: no moments survive from a start with parallel spins.", "Band gap (MS2): 1.07 eV, direct, at the zone-boundary point k = (0, 0, 1.5). Here k is in the reciprocal axes of the conventional cell."]}, "run_times": {"this_calculation": ["VASP, MS2 single point (4 atoms, 49 k-points, spin-polarised, light settings): 3.2 min on 4 vCPUs (Intel Xeon).", "The learned potential PET-OMat, finite-difference Hessian to precondition DFT's relaxation, 2 runs (4 atoms): 10 to 14 s each on 4 vCPUs.", "VASP, MS2 relaxation, 2 runs (4 atoms): 3.4 min (49 k-points, 4 steps) and 6.7 min (200 k-points, 3 steps) on 4 vCPUs (AMD EPYC).", "VASP, MS2 single point with band energies (4 atoms, 100 k-points, bands at 53 k-points): 3.4 min on 4 vCPUs (AMD EPYC).", "Together these used 68 vCPU-minutes."]}}